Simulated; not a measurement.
{"formula": "Ag2HgSiSe3S", "space_group": "Cm", "property": "band gap under pressure", "method": {"name": "r²SCAN+rVV10, from cells of slightly less and more volume with the shape and atoms relaxed, at 0 K", "program": "dft", "known_error": "In our tests of r²SCAN on nine mostly stiff crystals without moments, the gap's dE/d ln V was on average 1.0 eV from the measured one and its dE/dP 7 meV per GPa, though a soft crystal's error per GPa can be many times that."}, "notes": ["The slopes leave out spin–orbit coupling, which can change them.", "The remaining notes are on the crystal's structure and ground state.", "r²SCAN+rVV10 puts Cu's and Ag's filled d levels too high, so such a compound's gap is typically 0.6 to 1.1 eV too narrow, and can close."], "caution": "The crystal's structure or ground state is in some doubt; see the notes after the results.", "structure": {"cell": {"a": 8.233, "b": 8.092, "c": 7.083, "beta": 124.71}, "sites": [["Ag", "4b", 0, 0.2216, 0], ["Hg", "2a", 0.5828, 0, 0.5001], ["Si", "2a", 1.0372, 0, 0.4786], ["Se", "2a", 0.6978, 0, 0.2221], ["Se", "4b", 0.1248, 0.2211, 0.7218], ["S", "2a", 0.1646, 0, 0.2918]], "relaxed_in": "r²SCAN+rVV10", "starting_structure": "a calculated one from the Open Quantum Materials Database"}, "values": {"gap_slope_with_pressure_meV_per_GPa": 105, "gap_slope_with_log_volume_eV": -4.76, "least_direct_gap_slope_with_log_volume_eV": -3.81, "hydrostatic_bulk_modulus_GPa": 45.2}, "ground_state": {"method": "r²SCAN+rVV10", "program": "dft", "energy_above_hull_meV_per_atom": 42, "band_gap_eV": 0.63, "band_gap_with_spin_orbit_eV": 0.62, "magnetic_order": "none"}, "notes_on_the_results": {"notes": ["With 2% less and more volume (steps of 0.02 in ln V), and the shape and atoms relaxed, the pressure changes by +0.92 and −0.89 GPa, which is a bulk modulus of 45.2 GPa. Each 1% of volume changes a by 0.12%, b by 0.41% and c by 0.42%, and the angles too.", "The r²SCAN+rVV10 gap changes by +93 meV when squeezed and by −97 meV when stretched, so dE/d ln V is −4.76 eV and dE/dP is 105.2 meV per GPa.", "The least direct gap changes by +75 meV when squeezed and by −77 meV when stretched, so its dE/d ln V is −3.81 eV and its dE/dP is 84.2 meV per GPa.", "The remaining notes are on the crystal's structure and ground state.", "The crystal's relaxation moved far from the starting structure."]}, "run_times": {"this_property": ["r²SCAN+rVV10 relaxation in a fixed cell, 9 runs (8 atoms, 200 k-points): from 16 s (3 steps) to 33 s (6 steps) on 16 vCPUs (AMD EPYC), summing to 3.8 min.", "r²SCAN+rVV10 single point with band energies, 3 runs (8 atoms, 128 k-points, bands at 60 k-points): 11 to 14 s each on 16 vCPUs, summing to 38 s.", "Together these used 70 vCPU-minutes."]}}